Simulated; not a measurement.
{"formula": "Rb2MgCdF6", "space_group": "Fm-3m", "property": "effective masses", "method": {"name": "r²SCAN without spin–orbit coupling or phonons, as the bare bands' conductivity masses, averaged over each edge's carriers at 300 K", "program": "The DFT code and BoltzTraP2 26.3.1", "known_error": "We have no test on bands as narrow as its holes', whose masses depend strongly on the functional, and whose real carriers often hop as small polarons, while in our tests the electrons' masses of 12 semiconductors were 8% off HSE06's."}, "notes": ["The distance to the next band is the least at one k-point, among the states within 0.1 eV of the edge.", "The remaining notes are on the crystal's structure and ground state.", "The gap of a halide in r²SCAN is typically 25 to 35% too narrow, by our tests."], "values": {"electron_mass_mₑ": 0.55, "electron_density_of_states_mass_mₑ": 0.54, "effective_density_of_conduction_states_at_300_K_per_cm3": 1e+19, "conduction_bottom_at": "Γ", "distance_to_the_next_conduction_band_eV": 3.8, "hole_mass_mₑ": 19, "hole_density_of_states_mass_mₑ": 42, "effective_density_of_valence_states_at_300_K_per_cm3": 6.7e+21, "valence_top_at": "Γ", "distance_to_the_next_valence_band_eV": 0.0}, "structure": {"cell": {"a": 8.447}, "sites": [["Rb", "8c", 0.25, 0.25, 0.25], ["Mg", "4a", 0, 0, 0], ["Cd", "4b", 0.5, 0.5, 0.5], ["F", "24e", 0.2364, 0, 0]], "relaxed_in": "r²SCAN", "starting_structure": "a calculated one from the Alexandria database"}, "ground_state": {"method": "r²SCAN", "program": "dft", "energy_above_hull_meV_per_atom": 0, "magnetic_order": "none"}, "notes_on_the_results": {"notes": ["Two bands meet at the valence top, to within 5 meV."]}, "run_times": {"this_property": ["r²SCAN single point with band energies, 3 runs (10 atoms, 4×4×4 k-mesh): from 3 s (bands at 20 k-points) to 7 s (bands at 104 k-points) on 4 vCPUs, summing to 15 s.", "r²SCAN single point with band energies, 3 runs (10 atoms, 4×4×4 k-mesh): from 6 s (bands at 171 k-points) to 12 s (bands at 320 k-points) on 16 vCPUs, summing to 29 s.", "BoltzTraP2, band interpolation and Boltzmann transport (10 atoms, 9 bands, 267 irreducible k-points): 7 s on 4 vCPUs (AMD EPYC).", "Together these used 9.2 vCPU-minutes."]}}